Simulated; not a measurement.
{"formula": "Ag2CrF7", "space_group": "C2/c", "property": "Bader charges", "method": {"name": "r²SCAN+U (U = 1 eV on Cr), with Bader's analysis of the density", "program": "our DFT code", "known_error": "In our tests on over 100 crystals, our DFT code's and VASP's mean charges of an element differed by 0.01 e in the median, and by about 0.3 e at most, in perchlorates, where our DFT code's match a calculation with all the electrons."}, "notes": ["A Bader charge is not an oxidation state: in a salt it's usually smaller, and in an alloy it also counts how the atoms share the space.", "Our own script averages the atoms' charges, and gives any maximum of the density on a bond between two like atoms of a non-metal or metalloid to those atoms.", "The remaining notes are on the crystal's structure and ground state.", "r²SCAN+U can choose the wrong magnetic order, or give one to a crystal that really has none."], "caution": "The crystal's structure or ground state is in some doubt; see the notes after the results.", "values": {"mean_charges_e": {"Ag": 1.12, "Cr": 2.29, "F": -0.65}, "mean_basin_volumes_Å3": {"Ag": 16.6, "Cr": 6.7, "F": 12.0}}, "structure": {"cell": {"a": 11.504, "b": 6.344, "c": 8.237, "beta": 124.75}, "sites": [["Ag", "8f", 0.1951, 0.0732, 0.2901], ["Cr", "4e", 0, 0.639, 0.25], ["F", "4e", 0, 0.9683, 0.25], ["F", "8f", 0.1123, 0.2834, 0.6576], ["F", "8f", 0.1233, 0.4062, 0.3295], ["F", "8f", 0.1404, 0.2986, 0.0132]], "relaxed_in": "r²SCAN+U (U = 1 eV on Cr)", "starting_structure": "a calculated one from the Alexandria database"}, "ground_state": {"method": "r²SCAN+U", "program": "our DFT code", "energy_above_hull_meV_per_atom": 100, "magnetic_order": "ferrimagnetic"}, "notes_on_the_results": {"notes": ["The remaining notes are on the crystal's structure and ground state.", "Started from a learned potential's guess instead, DFT relaxes the crystal into another form, with space group P-1 and 13.95 Å³ per atom, which is 62 meV per atom lower, and which the energy above the hull doesn't count.", "The crystal has moments on Ag, which has no U, and in our tests on such compounds so narrow a gap in r²SCAN+U was typically a seventh of HSE06's."]}, "run_times": {"this_property": ["Our DFT code, r²SCAN+U single point with Bader charges (20 atoms, 180 k-points, spin-polarised): 46 s on 16 vCPUs (AMD EPYC)."]}}